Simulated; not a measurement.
{"material": "amorphous SiO₂/largely crystalline HfO₂ with an oxide layer of 75% Zr and 25% Ti", "family": "dipole layers between amorphous silica and largely crystalline hafnia", "design": {"dopant": "Zr", "codopant": "Ti", "share": 25}, "added_cations_1e14_per_cm2": {"Ti": 1.81, "Zr": 5.44}, "method": "Learned potentials made this structure. NEP89 quenched the two films, and PET-MAD relaxed them, and then, with every mass set to 25 u, melted the middle of the stack at 5000 K, held it at 3200 K for 4.5 ps, cooled it to 1400 K in 9 ps and then to 100 K, and relaxed it. r²SCAN at 500 eV (PAW, Γ point, dipole correction) then relaxed it for up to 12 steps, towards 0.12 eV/Å. Atoms tagged 0 stayed where the potentials put them, and those tagged 2 moved as one body. The undoped stacks' and crystalline oxides' values were calculated beforehand in the DFT code, with the same PAW files. A threshold shift is the vacuum step of a blank, which is the same stack with a layer of HfO₂, less this stack's.", "check_against_measurements": "This method missed its check: for six elements, differences between mean shifts were 0.32 V off, where 0.25 was allowed and predicting no change gives 0.44. That supports a large change's direction, and not its size. The other quantities are unchecked. Measured with Ti alone, in other stacks: about +0.25 V for 1 nm of its oxide (Maeng et al., Applied Physics Letters 96, 082905, 2010). No measured shift was compared for Zr.", "limits": "There is no silicon channel, gate metal or fixed charge, and the layer was put at the interface by hand. The potentials have no explicit long-range electrostatics. PET-MAD's energies favour large dipoles more than r²SCAN's do, so it probably exaggerates differences between layers. The slab's free faces can set its gap. The melt's height is fixed by an assumed volume for each oxide, which the added thickness mostly repeats.", "note": "This is one small glass. Its step scatters from glass to glass by 0.6 to 1.2 V, depending on the layer, so only the mean of many is a prediction. A state's shares are as the DFT code divides it among the atoms, and another division would give other shares.", "zero_of_the_shifts": "The blank only adds HfO₂ to HfO₂, which should shift nothing, yet its vacuum step lies 0.26 ± 0.05 V from that of the stack with no layer, for an unknown cause. So the zero of these shifts is unsure by about that much, and those from the blank were mostly more negative than the measured ones. This layer's mean shift is negative from the blank and positive from the stack with no layer, so the calculation doesn't show which way it moves a threshold.", "threshold_shift_of_all_cells_V": {"mean": -0.047, "standard_error": 0.061, "cells": 127, "mean_from_the_stack_with_no_layer": 0.218}, "r2SCAN": {"vacuum_step_hafnia_less_silica_eV": -2.052, "slab_gap_eV": 3.559, "highest_filled_state_shares": {"Si": 0.02, "O": 0.95, "Hf": 0.0, "Zr": 0.01, "Ti": 0.01}, "lowest_empty_state_shares": {"Si": 0.01, "O": 0.28, "Hf": 0.03, "Zr": 0.07, "Ti": 0.62}, "threshold_shift_V": 0.579, "largest_force_left_eV_per_angstrom": 0.076, "dopants": {"Ti": {"effective_coordination_number": 4.21, "oxygen_bond_angstrom": 1.844, "share_of_its_oxygens_on_Si": 0.44, "share_of_its_oxygens_on_Hf": 0.22}, "Zr": {"effective_coordination_number": 5.26, "oxygen_bond_angstrom": 2.084, "share_of_its_oxygens_on_Si": 0.14, "share_of_its_oxygens_on_Hf": 0.75}}, "Si_O_Si_bridges": 43, "oxygens_on_one_Si": 10, "O_O_bonds": 0}, "structure_from_the_learned_potentials": {"cell_angstrom": [10.5, 10.5, 29.0], "elements": "Si Si O O O O O Si O O Si O O O Si O O O Si O O Si Si O O O O Si O O O O Si O Si O Si O Si O O O O O Si O Si Si Si O O Si Si O O O O O O Si O O O O O Si O Si Si O Si O O O O Hf O Hf Hf Hf O O O O O O Hf Hf Hf O O O Hf Hf Hf O O O O O Hf O O O O Hf Hf O O Hf O Hf O O O Hf Hf O O O Hf Hf O O Hf O Hf Hf O Hf O Hf O O O O O O O O O O O O Zr O O O O Zr Zr O Zr O O Ti Ti O O O O Zr O O O O O Zr", "tags": "000111010100000011001001000110110001111011011111100000000101101100010110222122122112112112122112112122221111222212121212121111222122111111112222111111111111111111111111", "positions_angstrom": [[7.484, 8.54, 6.129], [7.099, 0.85, 6.117], [1.597, 6.34, 5.786], [4.796, 8.331, 13.387], [5.334, 4.082, 12.092], [8.21, 0.172, 11.544], [4.735, 9.194, 8.795], [0.92, 10.39, 13.924], [6.748, 2.186, 5.251], [0.929, 3.08, 14.977], [2.865, 2.581, 6.254], [6.34, 3.605, 7.361], [8.898, 7.745, 6.175], [1.711, 3.65, 5.817], [1.023, 4.974, 6.428], [5.766, 0.5, 7.017], [3.204, 5.313, 11.3], [7.627, 4.961, 12.164], [5.43, 6.338, 5.892], [4.28, 2.982, 5.613], [7.105, 2.515, 10.966], [6.027, 9.98, 8.267], [9.657, 0.68, 7.947], [9.884, 4.551, 9.729], [5.428, 6.012, 7.507], [2.886, 7.628, 7.743], [1.308, 4.886, 8.03], [3.843, 3.845, 11.568], [1.104, 6.485, 10.306], [9.919, 5.189, 6.236], [6.55, 0.366, 9.508], [2.476, 8.288, 15.606], [6.574, 5.019, 8.144], [10.076, 2.051, 8.742], [5.82, 3.424, 5.82], [1.542, 3.239, 9.982], [6.832, 0.907, 11.002], [10.21, 0.898, 13.584], [1.795, 6.048, 11.689], [6.456, 7.503, 5.462], [2.509, 0.938, 10.263], [0.863, 4.954, 12.482], [7.07, 8.876, 7.677], [2.088, 7.311, 12.616], [6.68, 4.076, 11.2], [6.524, 4.785, 9.737], [7.83, 5.103, 13.791], [1.977, 10.152, 11.131], [9.615, 0.405, 10.78], [3.097, 2.569, 7.853], [2.08, 8.963, 5.657], [1.762, 10.338, 6.487], [2.645, 7.499, 6.138], [8.332, 1.097, 7.137], [2.472, 10.2, 7.931], [7.482, 9.965, 5.317], [10.321, 6.966, 8.187], [2.6, 8.929, 10.221], [4.007, 6.961, 5.449], [0.404, 5.717, 9.109], [2.139, 10.301, 12.796], [2.395, 1.121, 5.733], [9.356, 10.298, 9.252], [4.074, 3.014, 10.182], [0.201, 0.15, 6.817], [9.241, 6.435, 7.065], [7.943, 5.784, 7.757], [10.446, 3.028, 9.942], [3.154, 8.936, 8.665], [0.36, 9.982, 11.178], [2.795, 2.348, 9.468], [5.884, 4.93, 5.164], [5.765, 4.157, 21.819], [5.767, 7.657, 21.812], [8.293, 0.663, 22.013], [0.968, 7.557, 19.654], [8.29, 7.662, 22.01], [4.508, 0.657, 23.396], [3.87, 8.032, 17.338], [9.758, 4.159, 23.408], [3.038, 7.654, 22.003], [1.887, 5.782, 20.198], [7.398, 8.774, 14.735], [0.518, 0.67, 21.815], [7.308, 8.097, 17.919], [10.134, 8.475, 18.487], [4.51, 4.155, 23.402], [4.118, 0.541, 16.416], [8.891, 1.903, 14.666], [5.798, 2.409, 23.776], [4.962, 6.638, 18.378], [0.514, 4.157, 21.825], [9.759, 7.66, 23.397], [8.89, 6.884, 17.826], [0.881, 2.229, 16.697], [3.359, 2.403, 23.831], [1.842, 9.363, 20.194], [7.189, 2.19, 20.166], [0.55, 9.412, 23.759], [2.806, 1.795, 17.458], [1.927, 9.408, 22.292], [0.516, 7.656, 21.815], [3.042, 0.66, 22.006], [3.36, 9.405, 23.817], [4.803, 9.244, 19.066], [2.371, 0.586, 19.311], [7.344, 4.2, 19.402], [1.501, 3.884, 17.896], [8.609, 5.915, 23.83], [9.762, 0.661, 23.4], [5.769, 0.667, 21.817], [1.923, 2.407, 22.305], [8.006, 0.403, 18.438], [5.798, 9.408, 23.764], [1.364, 0.326, 15.505], [7.175, 5.91, 22.302], [3.623, 3.377, 18.442], [8.29, 4.16, 22.022], [9.348, 3.176, 19.397], [3.36, 5.91, 23.828], [6.099, 7.77, 19.623], [7.177, 9.412, 22.3], [1.872, 2.543, 20.128], [6.6, 5.168, 14.875], [5.959, 0.569, 19.486], [4.236, 3.886, 16.66], [4.507, 7.654, 23.392], [1.922, 5.904, 22.304], [8.611, 9.41, 23.828], [5.649, 5.268, 16.635], [0.549, 5.912, 23.776], [7.174, 2.411, 22.307], [1.993, 7.467, 17.966], [4.525, 6.719, 15.912], [7.069, 9.475, 20.272], [0.228, 8.904, 14.206], [9.973, 5.968, 19.26], [7.179, 6.024, 20.179], [9.436, 2.052, 16.53], [0.452, 0.894, 18.552], [8.611, 2.41, 23.836], [5.798, 5.908, 23.768], [0.55, 2.407, 23.779], [3.039, 4.156, 22.019], [0.617, 4.249, 19.658], [5.788, 0.959, 17.465], [5.744, 0.432, 12.066], [2.944, 3.018, 12.632], [5.192, 9.323, 16.244], [9.245, 1.165, 19.644], [7.348, 9.995, 16.593], [8.614, 3.728, 14.147], [3.359, 7.227, 14.156], [5.526, 4.007, 18.781], [9.945, 7.171, 16.177], [9.09, 8.083, 14.691], [1.848, 4.014, 13.697], [7.646, 5.191, 17.63], [4.186, 1.591, 19.517], [7.228, 0.817, 14.97], [9.295, 9.609, 16.221], [5.707, 9.98, 13.802], [8.704, 6.488, 13.923], [9.945, 2.007, 11.11], [4.354, 0.735, 14.547], [2.713, 9.887, 17.598], [2.894, 5.249, 14.351], [0.796, 8.932, 16.627]]}, "structure_after_r2SCAN": {"cell_angstrom": [10.5, 10.5, 29.0], "elements": "Si Si O O O O O Si O O Si O O O Si O O O Si O O Si Si O O O O Si O O O O Si O Si O Si O Si O O O O O Si O Si Si Si O O Si Si O O O O O O Si O O O O O Si O Si Si O Si O O O O Hf O Hf Hf Hf O O O O O O Hf Hf Hf O O O Hf Hf Hf O O O O O Hf O O O O Hf Hf O O Hf O Hf O O O Hf Hf O O O Hf Hf O O Hf O Hf Hf O Hf O Hf O O O O O O O O O O O O Zr O O O O Zr Zr O Zr O O Ti Ti O O O O Zr O O O O O Zr", "tags": "000111010100000011001001000110110001111011011111100000000101101100010110222122122112112112122112112122221111222212121212121111222122111111112222111111111111111111111111", "positions_angstrom": [[7.484, 8.54, 6.129], [7.099, 0.85, 6.117], [1.597, 6.34, 5.786], [5.37, 8.223, 13.304], [5.529, 4.031, 12.063], [8.339, 0.142, 11.539], [4.735, 9.194, 8.795], [1.356, 10.279, 13.9], [6.748, 2.186, 5.251], [1.276, 2.93, 14.937], [2.865, 2.581, 6.254], [6.34, 3.605, 7.361], [8.898, 7.745, 6.175], [1.711, 3.65, 5.817], [1.023, 4.974, 6.428], [5.766, 0.5, 7.017], [3.411, 5.22, 11.14], [7.885, 4.874, 12.096], [5.43, 6.338, 5.892], [4.28, 2.982, 5.613], [7.282, 2.493, 10.871], [6.027, 9.98, 8.267], [9.657, 0.68, 7.947], [9.968, 4.544, 9.778], [5.428, 6.012, 7.507], [2.886, 7.628, 7.743], [1.308, 4.886, 8.03], [4.054, 3.776, 11.493], [1.24, 6.457, 10.301], [9.919, 5.189, 6.236], [6.639, 0.334, 9.485], [3.108, 8.162, 15.471], [6.574, 5.019, 8.144], [10.076, 2.051, 8.742], [5.82, 3.424, 5.82], [1.628, 3.206, 9.974], [6.973, 0.895, 10.955], [10.605, 0.735, 13.598], [2.07, 6.021, 11.617], [6.456, 7.503, 5.462], [2.616, 0.906, 10.217], [1.156, 4.984, 12.498], [7.07, 8.876, 7.677], [2.573, 7.239, 12.528], [6.868, 4.044, 11.158], [6.588, 4.794, 9.739], [8.324, 4.998, 13.666], [2.124, 10.135, 11.102], [9.757, 0.376, 10.783], [3.097, 2.569, 7.853], [2.08, 8.963, 5.657], [1.762, 10.338, 6.487], [2.645, 7.499, 6.138], [8.332, 1.097, 7.137], [2.472, 10.2, 7.931], [7.482, 9.965, 5.317], [10.321, 6.966, 8.187], [2.645, 8.878, 10.209], [4.007, 6.961, 5.449], [0.446, 5.732, 9.125], [2.483, 10.257, 12.711], [2.395, 1.121, 5.733], [9.475, 10.27, 9.262], [4.221, 2.919, 10.124], [0.201, 0.15, 6.817], [9.241, 6.435, 7.065], [7.943, 5.784, 7.757], [10.529, 3.01, 9.937], [3.154, 8.936, 8.665], [0.507, 9.975, 11.22], [2.88, 2.326, 9.454], [5.884, 4.93, 5.164], [6.555, 3.947, 21.696], [6.558, 7.448, 21.69], [9.083, 0.454, 21.89], [1.688, 7.342, 19.521], [9.08, 7.452, 21.887], [5.299, 0.447, 23.274], [4.539, 7.863, 17.188], [10.548, 3.95, 23.286], [3.829, 7.444, 21.881], [2.634, 5.575, 20.07], [8.001, 8.667, 14.605], [1.308, 0.46, 21.692], [7.985, 7.881, 17.801], [10.828, 8.267, 18.381], [5.3, 3.946, 23.279], [4.799, 0.41, 16.385], [9.439, 1.883, 14.672], [6.589, 2.2, 23.653], [5.642, 6.468, 18.24], [1.304, 3.948, 21.702], [10.549, 7.451, 23.274], [9.57, 6.689, 17.72], [1.459, 2.037, 16.638], [4.149, 2.193, 23.708], [2.598, 9.134, 20.073], [7.909, 1.976, 20.044], [1.34, 9.202, 23.636], [3.426, 1.633, 17.351], [2.717, 9.198, 22.169], [1.307, 7.446, 21.692], [3.833, 0.451, 21.883], [4.15, 9.196, 23.694], [5.536, 9.063, 18.952], [3.042, 0.381, 19.194], [8.01, 4.0, 19.266], [2.125, 3.696, 17.79], [9.399, 5.706, 23.707], [10.552, 0.452, 23.277], [6.56, 0.458, 21.694], [2.713, 2.198, 22.182], [8.674, 0.151, 18.33], [6.588, 9.199, 23.641], [1.853, 0.177, 15.463], [7.965, 5.7, 22.179], [4.258, 3.18, 18.39], [9.08, 3.951, 21.899], [10.042, 2.993, 19.28], [4.15, 5.7, 23.705], [6.81, 7.574, 19.494], [7.967, 9.202, 22.178], [2.63, 2.376, 20.002], [7.17, 5.018, 14.817], [6.668, 0.348, 19.378], [4.845, 3.724, 16.605], [5.298, 7.445, 23.269], [2.712, 5.695, 22.181], [9.402, 9.201, 23.705], [6.242, 5.107, 16.573], [1.339, 5.702, 23.653], [7.965, 2.202, 22.184], [2.672, 7.283, 17.82], [5.11, 6.531, 15.775], [7.812, 9.251, 20.162], [0.806, 8.739, 14.15], [10.698, 5.782, 19.145], [7.921, 5.831, 20.052], [9.989, 1.867, 16.552], [1.127, 0.69, 18.46], [9.401, 2.2, 23.713], [6.588, 5.699, 23.646], [1.341, 2.197, 23.656], [3.829, 3.947, 21.896], [1.293, 4.066, 19.554], [6.51, 0.8, 17.368], [5.901, 0.439, 12.035], [3.148, 2.971, 12.566], [5.849, 9.171, 16.133], [9.896, 0.966, 19.5], [7.969, 9.828, 16.456], [9.167, 3.652, 13.968], [3.909, 7.082, 14.009], [6.169, 3.819, 18.723], [10.572, 6.939, 16.053], [9.664, 7.92, 14.603], [2.128, 3.983, 13.672], [8.31, 4.988, 17.519], [4.88, 1.351, 19.36], [7.822, 0.709, 14.902], [9.896, 9.34, 16.157], [6.263, 9.892, 13.685], [9.219, 6.368, 13.773], [10.089, 1.971, 11.121], [4.904, 0.585, 14.516], [3.4, 9.714, 17.488], [3.274, 5.15, 14.289], [1.429, 8.733, 16.515]]}, "run_times": ["melt and quench of 2 cells with the learned potential PET-MAD, 64 runs (168 atoms): 2,771 to 4,837 s each on 4 vCPUs (AMD EPYC, Intel Xeon).", "r²SCAN relaxation, 128 runs (168 atoms): 106 to 725 s each on 16 vCPUs (AMD EPYC, Intel Xeon).", "HSE06 single point, 4 runs (168 atoms): 511 to 561 s each on 16 vCPUs (AMD EPYC)."]}